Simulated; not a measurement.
{"formula": "MgMnRh2", "space_group": "P4/mmm", "property": "magnetic moments under pressure", "method": {"name": "r²SCAN, from cells of slightly less and more volume with the shape and atoms relaxed, at 0 K", "program": "dft", "known_error": "In our tests of r²SCAN on three strongly magnetic metals, the net moment's fall with pressure was within 12% of the measured one in two of them, but three times too small in YFe₂, and in 29 crystals whose d ln m/d ln V was 1 or more, another meta-GGA found no magnetic order in half, and typically differed by a factor of two in the rest."}, "notes": ["The remaining notes are on the crystal's structure and ground state.", "r²SCAN can give a metal moments that are too large, or that the real one lacks, and can choose the wrong order."], "caution": "The crystal's structure or ground state is in some doubt; see the notes after the results.", "values": {"log_moment_slope_with_log_volume": 0.55, "hydrostatic_bulk_modulus_GPa": 148}, "structure": {"cell": {"a": 3.051, "c": 6.135}, "sites": [["Mg", "1a", 0, 0, 0], ["Mn", "1b", 0, 0, 0.5], ["Rh", "2h", 0.5, 0.5, 0.2599]], "relaxed_in": "r²SCAN", "starting_structure": "a calculated one from the Open Quantum Materials Database"}, "ground_state": {"method": "r²SCAN", "program": "dft", "energy_above_hull_meV_per_atom": 0, "magnetic_order": "antiferromagnetic"}, "notes_on_the_results": {"notes": ["With 2% less and more volume (steps of 0.02 in ln V), and the shape and atoms relaxed, in the same magnetic order, the pressure changes by +3.10 and −2.81 GPa, which is a bulk modulus of 148 GPa. Each 1% of volume changes a by 0.32% and c by 0.36%.", "The integral of the spin density's size, which is 1.14 μB per atom, changes by −1.10% when squeezed and by +1.11% when stretched, so d ln m/d ln V is 0.55.", "The remaining notes are on the crystal's structure and ground state.", "In its magnetic order, a distortion shifts atoms by up to 0.02 Å, which is averaged out in the structure that is given."]}, "run_times": {"this_property": ["r²SCAN relaxation in a fixed cell, 8 runs (16 atoms, 384 k-points, spin-polarised): from 28 s (2 steps) to 54 s (4 steps) on 16 vCPUs (Intel Xeon), summing to 6.0 min."]}}